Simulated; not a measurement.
{"formula": "Ba2Pd6SiP", "space_group": "R-3m", "property": "Bader charges", "method": {"name": "r²SCAN, with Bader's analysis of the density", "program": "our DFT code", "known_error": "In our tests on over 100 crystals, our DFT code's and VASP's mean charges of an element differed by 0.01 e in the median, and by about 0.3 e at most, in perchlorates, where our DFT code's match a calculation with all the electrons."}, "notes": ["A Bader charge is not an oxidation state: in a salt it's usually smaller, and in an alloy it also counts how the atoms share the space.", "Our own script averages the atoms' charges, and gives any maximum of the density on a bond between two like atoms of a non-metal or metalloid to those atoms.", "Electrons between the atoms, as in an electride, count as an atom's unless the density has a maximum there."], "values": {"mean_charges_e": {"Ba": 1.32, "Pd": -0.47, "Si": 0.55, "P": -0.35}, "mean_basin_volumes_Å3": {"Ba": 25.3, "Pd": 20.8, "Si": 14.1, "P": 15.9}}, "structure": {"cell": {"a": 6.565, "c": 16.536}, "sites": [["Ba", "6c", 0, 0, 0.2857], ["Pd", "18h", 0.1398, 0.8602, 0.1117], ["Si", "3a", 0, 0, 0], ["P", "3b", 0, 0, 0.5]], "relaxed_in": "r²SCAN", "starting_structure": "a calculated one from the Alexandria database"}, "ground_state": {"method": "r²SCAN", "program": "our DFT code", "energy_above_hull_meV_per_atom": 0, "magnetic_order": "none"}, "run_times": {"this_property": ["Our DFT code, r²SCAN single point with Bader charges (10 atoms, 432 k-points): 33 s on 4 vCPUs (AMD EPYC)."]}}